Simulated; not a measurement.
{"formula": "BaFeSi4O10", "space_group": "P4/ncc", "property": "infrared spectrum", "method": {"name": "r²SCAN+U (U = 2.5 eV on Fe), from the harmonic vibrations at Γ and the Born charges, with those charges from Berry phases, and with the electronic permittivity in HSE06", "program": "dft", "known_error": "In our tests of r²SCAN on 200 measured infrared and Raman lines of 41 crystals, half of the frequencies were within 1.6% and nine in ten within 7%, soft ones worst, but no intensity was compared with a measurement; none of those tests was on a magnet."}, "notes": ["In our tests HSE06's electronic permittivity was 5% below the measured one in MnO, and 7 to 25% below PBEsol+U's in four oxides.", "By symmetry, the optical modes are 11A1g + 12B1g + 11B2g + 25Eg, seen in Raman spectra alone; 12A2u + 24Eu, seen in infrared spectra alone; and 12A1u + 12A2g + 11B1u + 10B2u, seen in neither.", "Only a few kinds of bond are examined in naming a mode's motion, so it may also stretch others.", "The lines are at their harmonic, transverse frequencies. Stability away from Γ wasn't calculated. Intensities are areas, averaged over directions and for a mole of the formula as it's written. A relative one has the largest as 100, and is null where symmetry forbids the line. Brackets give the direction of the field that is absorbed. Only the main shares of the kinetic energy are given.", "The remaining notes are on the crystal's structure and ground state.", "In our tests on oxides, the gap in r²SCAN with a U missed measured ones by 0.5 eV on average, and was about as often too wide as too narrow.", "r²SCAN+U can choose the wrong magnetic order, or give one to a crystal that really has none."], "caution": "Some of these results are doubtful; see the notes after them.", "structure": {"origin_choice": 2, "cell": {"a": 7.553, "c": 16.181}, "sites": [["Ba", "4b", 0.75, 0.25, 0], ["Fe", "4c", 0.25, 0.25, 0.0926], ["Si", "16g", 0.0174, 0.0666, 0.3456], ["O", "8f", 0.529, 0.471, 0.25], ["O", "16g", 0.0035, 0.2204, 0.863], ["O", "16g", 0.0236, 0.1134, 0.0902]], "relaxed_in": "r²SCAN+U (U = 2.5 eV on Fe)", "starting_structure": "a measured one from the Crystallography Open Database"}, "values": {"infrared_active_lines": 36, "strongest_line_cm-1": 1057, "its_intensity_km_per_mol": 2644, "total_intensity_km_per_mol": 12177, "highest_polar_longitudinal_frequency_cm-1": 1285, "lines": [{"frequency_cm-1": 29, "symmetry": "Eg", "relative_intensity": null, "raman_active": true, "kinetic_energy": "O 44%, Si 25%, Ba 23%"}, {"frequency_cm-1": 30, "symmetry": "A2u (∥ c)", "relative_intensity": 0, "raman_active": false, "kinetic_energy": "O 79%"}, {"frequency_cm-1": 38, "symmetry": "B2g", "relative_intensity": null, "raman_active": true, "kinetic_energy": "O 98%"}, {"frequency_cm-1": 40, "symmetry": "Eu (⊥ c)", "relative_intensity": 0, "raman_active": false, "kinetic_energy": "O 48%, Ba 38%"}, {"frequency_cm-1": 41, "symmetry": "B2u", "relative_intensity": null, "raman_active": false, "kinetic_energy": "O 100%"}, {"frequency_cm-1": 43, "symmetry": "B1u", "relative_intensity": null, "raman_active": false, "kinetic_energy": "O 85%, Si 15%"}, {"frequency_cm-1": 47, "symmetry": "B1g", "relative_intensity": null, "raman_active": true, "kinetic_energy": "O 60%, Ba 27%"}, {"frequency_cm-1": 61, "symmetry": "Eg", "relative_intensity": null, "raman_active": true, "kinetic_energy": "Ba 45%, O 38%, Si 17%"}, {"frequency_cm-1": 70, "symmetry": "A2g", "relative_intensity": null, "raman_active": false, "kinetic_energy": "O 69%, Fe 23%"}, {"frequency_cm-1": 74, "symmetry": "Eu (⊥ c)", "relative_intensity": 0, "raman_active": false, "kinetic_energy": "O 38%, Ba 36%, Si 16%"}, {"frequency_cm-1": 78, "symmetry": "Eu (⊥ c)", "relative_intensity": 0, "raman_active": false, "kinetic_energy": "O 82%"}, {"frequency_cm-1": 82, "symmetry": "A1u", "relative_intensity": null, "raman_active": false, "kinetic_energy": "O 54%, Si 22%, Ba 19%"}, {"frequency_cm-1": 84, "symmetry": "Eg", "relative_intensity": null, "raman_active": true, "kinetic_energy": "Ba 41%, O 40%"}, {"frequency_cm-1": 89, "symmetry": "A2g", "relative_intensity": null, "raman_active": false, "kinetic_energy": "O 57%, Si 30%"}, {"frequency_cm-1": 94, "symmetry": "B2g", "relative_intensity": null, "raman_active": true, "kinetic_energy": "Ba 82%, O 16%"}, {"frequency_cm-1": 97, "symmetry": "Eg", "relative_intensity": null, "raman_active": true, "kinetic_energy": "O 77%"}, {"frequency_cm-1": 99, "symmetry": "Eg", "relative_intensity": null, "raman_active": true, "kinetic_energy": "Ba 70%, O 18%"}, {"frequency_cm-1": 100, "symmetry": "Eu (⊥ c)", "relative_intensity": 5, "raman_active": false, "kinetic_energy": "Ba 63%, O 23%"}, {"frequency_cm-1": 106, "symmetry": "A1g", "relative_intensity": null, "raman_active": true, "kinetic_energy": "O 61%, Si 26%"}, {"frequency_cm-1": 111, "symmetry": "B1g", "relative_intensity": null, "raman_active": true, "kinetic_energy": "O 67%, Ba 28%"}, {"frequency_cm-1": 111, "symmetry": "B1u", "relative_intensity": null, "raman_active": false, "kinetic_energy": "O 91%"}, {"frequency_cm-1": 119, "symmetry": "B1g", "relative_intensity": null, "raman_active": true, "kinetic_energy": "O 47%, Ba 43%"}, {"frequency_cm-1": 127, "symmetry": "B2u", "relative_intensity": null, "raman_active": false, "kinetic_energy": "O 91%"}, {"frequency_cm-1": 128, "symmetry": "A2u (∥ c)", "relative_intensity": 3, "raman_active": false, "kinetic_energy": "Ba 55%, O 31%"}, {"frequency_cm-1": 130, "symmetry": "A1u", "relative_intensity": null, "raman_active": false, "kinetic_energy": "Fe 53%, Ba 40%"}, {"frequency_cm-1": 135, "symmetry": "Eg", "relative_intensity": null, "raman_active": true, "kinetic_energy": "O 42%, Fe 25%, Si 18%"}, {"frequency_cm-1": 136, "symmetry": "B2g", "relative_intensity": null, "raman_active": true, "kinetic_energy": "O 77%, Ba 16%"}, {"frequency_cm-1": 136, "symmetry": "Eu (⊥ c)", "relative_intensity": 0, "raman_active": false, "kinetic_energy": "O 39%, Ba 23%, Fe 21%"}, {"frequency_cm-1": 138, "symmetry": "A1g", "relative_intensity": null, "raman_active": true, "kinetic_energy": "Fe 85%"}, {"frequency_cm-1": 145, "symmetry": "A1u", "relative_intensity": null, "raman_active": false, "kinetic_energy": "Fe 39%, Ba 38%, O 16%"}, {"frequency_cm-1": 157, "symmetry": "A2u (∥ c)", "relative_intensity": 0, "raman_active": false, "kinetic_energy": "Fe 65%, O 26%"}, {"frequency_cm-1": 161, "symmetry": "A2g", "relative_intensity": null, "raman_active": false, "kinetic_energy": "Fe 58%, O 29%"}, {"frequency_cm-1": 195, "symmetry": "A2g", "relative_intensity": null, "raman_active": false, "kinetic_energy": "O 72%, Si 22%"}, {"frequency_cm-1": 203, "symmetry": "A2u (∥ c)", "relative_intensity": 2, "raman_active": false, "kinetic_energy": "O 64%, Si 18%"}, {"frequency_cm-1": 206, "symmetry": "B1u", "relative_intensity": null, "raman_active": false, "kinetic_energy": "O 57%, Si 43%"}, {"frequency_cm-1": 213, "symmetry": "B1g", "relative_intensity": null, "raman_active": true, "kinetic_energy": "O 54%, Si 46%"}, {"frequency_cm-1": 228, "symmetry": "A1u", "relative_intensity": null, "raman_active": false, "kinetic_energy": "O 95%"}, {"frequency_cm-1": 229, "symmetry": "Eu (⊥ c)", "relative_intensity": 5, "raman_active": false, "kinetic_energy": "Fe 49%, O 36%"}, {"frequency_cm-1": 229, "symmetry": "Eg", "relative_intensity": null, "raman_active": true, "kinetic_energy": "Fe 50%, O 34%, Si 15%"}, {"frequency_cm-1": 235, "symmetry": "A1g", "relative_intensity": null, "raman_active": true, "kinetic_energy": "O 97%"}, {"frequency_cm-1": 240, "symmetry": "Eu (⊥ c)", "relative_intensity": 1, "raman_active": false, "kinetic_energy": "O 56%, Fe 33%"}, {"frequency_cm-1": 243, "symmetry": "Eg", "relative_intensity": null, "raman_active": true, "kinetic_energy": "O 57%, Fe 31%"}, {"frequency_cm-1": 266, "symmetry": "B2u", "relative_intensity": null, "raman_active": false, "kinetic_energy": "O 95%"}, {"frequency_cm-1": 271, "symmetry": "Eu (⊥ c)", "relative_intensity": 5, "raman_active": false, "kinetic_energy": "O 73%, Fe 23%"}, {"frequency_cm-1": 284, "symmetry": "Eg", "relative_intensity": null, "raman_active": true, "kinetic_energy": "O 92%"}, {"frequency_cm-1": 287, "symmetry": "Eu (⊥ c)", "relative_intensity": 0, "raman_active": false, "kinetic_energy": "O 94%"}, {"frequency_cm-1": 290, "symmetry": "Eg", "relative_intensity": null, "raman_active": true, "kinetic_energy": "O 80%"}, {"frequency_cm-1": 294, "symmetry": "B2g", "relative_intensity": null, "raman_active": true, "kinetic_energy": "O 94%"}, {"frequency_cm-1": 302, "symmetry": "Eu (⊥ c)", "relative_intensity": 1, "raman_active": false, "kinetic_energy": "O 87%"}, {"frequency_cm-1": 305, "symmetry": "Eg", "relative_intensity": null, "raman_active": true, "kinetic_energy": "O 89%"}, {"frequency_cm-1": 309, "symmetry": "B1u", "relative_intensity": null, "raman_active": false, "kinetic_energy": "O 98%"}, {"frequency_cm-1": 313, "symmetry": "B1g", "relative_intensity": null, "raman_active": true, "kinetic_energy": "O 98%"}, {"frequency_cm-1": 324, "symmetry": "B2u", "relative_intensity": null, "raman_active": false, "kinetic_energy": "Si 62%, O 38%"}, {"frequency_cm-1": 326, "symmetry": "B2g", "relative_intensity": null, "raman_active": true, "kinetic_energy": "Si 62%, O 38%"}, {"frequency_cm-1": 326, "symmetry": "Eu (⊥ c)", "relative_intensity": 0, "raman_active": false, "kinetic_energy": "O 86%"}, {"frequency_cm-1": 327, "symmetry": "Eg", "relative_intensity": null, "raman_active": true, "kinetic_energy": "O 86%"}, {"frequency_cm-1": 341, "symmetry": "A1g", "relative_intensity": null, "raman_active": true, "kinetic_energy": "O 89%"}, {"frequency_cm-1": 343, "symmetry": "A1u", "relative_intensity": null, "raman_active": false, "kinetic_energy": "O 90%"}, {"frequency_cm-1": 356, "symmetry": "A2u (∥ c)", "relative_intensity": 0, "raman_active": false, "kinetic_energy": "O 56%, Si 43%"}, {"frequency_cm-1": 362, "symmetry": "A2g", "relative_intensity": null, "raman_active": false, "kinetic_energy": "O 57%, Si 42%"}, {"frequency_cm-1": 364, "symmetry": "B1g", "relative_intensity": null, "raman_active": true, "kinetic_energy": "O 88%"}, {"frequency_cm-1": 368, "symmetry": "A1u", "relative_intensity": null, "raman_active": false, "kinetic_energy": "O 70%, Si 27%"}, {"frequency_cm-1": 369, "symmetry": "A1g", "relative_intensity": null, "raman_active": true, "kinetic_energy": "O 73%, Si 26%"}, {"frequency_cm-1": 369, "symmetry": "Eu (⊥ c)", "relative_intensity": 2, "raman_active": false, "kinetic_energy": "O 86%"}, {"frequency_cm-1": 373, "symmetry": "Eg", "relative_intensity": null, "raman_active": true, "kinetic_energy": "O 84%"}, {"frequency_cm-1": 373, "symmetry": "B2g", "relative_intensity": null, "raman_active": true, "kinetic_energy": "O 94%"}, {"frequency_cm-1": 374, "symmetry": "B1u", "relative_intensity": null, "raman_active": false, "kinetic_energy": "O 76%, Si 24%"}, {"frequency_cm-1": 380, "symmetry": "B1u", "relative_intensity": null, "raman_active": false, "kinetic_energy": "O 63%, Si 37%"}, {"frequency_cm-1": 380, "symmetry": "B1g", "relative_intensity": null, "raman_active": true, "kinetic_energy": "O 67%, Si 33%"}, {"frequency_cm-1": 391, "symmetry": "B2u", "relative_intensity": null, "raman_active": false, "kinetic_energy": "O 92%"}, {"frequency_cm-1": 405, "symmetry": "Eu (⊥ c)", "relative_intensity": 0, "raman_active": false, "kinetic_energy": "O 89%"}, {"frequency_cm-1": 407, "symmetry": "Eg", "relative_intensity": null, "raman_active": true, "kinetic_energy": "O 87%"}, {"frequency_cm-1": 410, "symmetry": "B2g", "relative_intensity": null, "raman_active": true, "kinetic_energy": "O 99%"}, {"frequency_cm-1": 415, "symmetry": "A1u", "relative_intensity": null, "raman_active": false, "kinetic_energy": "O 64%, Si 36%"}, {"frequency_cm-1": 416, "symmetry": "A2u (∥ c)", "relative_intensity": 0, "raman_active": false, "kinetic_energy": "O 88%"}, {"frequency_cm-1": 417, "symmetry": "A1g", "relative_intensity": null, "raman_active": true, "kinetic_energy": "O 63%, Si 36%"}, {"frequency_cm-1": 418, "symmetry": "B2u", "relative_intensity": null, "raman_active": false, "kinetic_energy": "O 97%"}, {"frequency_cm-1": 419, "symmetry": "A2g", "relative_intensity": null, "raman_active": false, "kinetic_energy": "O 89%"}, {"frequency_cm-1": 420, "symmetry": "Eu (⊥ c)", "relative_intensity": 45, "raman_active": false, "kinetic_energy": "O 63%, Si 35%"}, {"frequency_cm-1": 423, "symmetry": "Eg", "relative_intensity": null, "raman_active": true, "kinetic_energy": "O 65%, Si 33%"}, {"frequency_cm-1": 431, "symmetry": "B1g", "relative_intensity": null, "raman_active": true, "kinetic_energy": "O 65%, Si 35%"}, {"frequency_cm-1": 433, "symmetry": "B1u", "relative_intensity": null, "raman_active": false, "kinetic_energy": "O 72%, Si 28%"}, {"frequency_cm-1": 448, "symmetry": "A1g", "relative_intensity": null, "raman_active": true, "kinetic_energy": "O 91%"}, {"frequency_cm-1": 452, "symmetry": "A1u", "relative_intensity": null, "raman_active": false, "kinetic_energy": "O 91%"}, {"frequency_cm-1": 457, "symmetry": "Eu (⊥ c)", "relative_intensity": 21, "raman_active": false, "kinetic_energy": "O 62%, Si 31%"}, {"frequency_cm-1": 460, "symmetry": "Eg", "relative_intensity": null, "raman_active": true, "kinetic_energy": "O 62%, Si 30%"}, {"frequency_cm-1": 463, "symmetry": "A2g", "relative_intensity": null, "raman_active": false, "kinetic_energy": "O 88%"}, {"frequency_cm-1": 464, "symmetry": "A2u (∥ c)", "relative_intensity": 0, "raman_active": false, "kinetic_energy": "O 86%"}, {"frequency_cm-1": 502, "symmetry": "Eu (⊥ c)", "relative_intensity": 4, "raman_active": false, "kinetic_energy": "O 62%, Si 28%"}, {"frequency_cm-1": 512, "symmetry": "Eg", "relative_intensity": null, "raman_active": true, "kinetic_energy": "O 62%, Si 27%"}, {"frequency_cm-1": 529, "symmetry": "A2u (∥ c)", "relative_intensity": 29, "raman_active": false, "kinetic_energy": "O 73%, Si 26%"}, {"frequency_cm-1": 544, "symmetry": "A1u", "relative_intensity": null, "raman_active": false, "kinetic_energy": "O 58%, Si 42%"}, {"frequency_cm-1": 550, "symmetry": "A1g", "relative_intensity": null, "raman_active": true, "kinetic_energy": "O 59%, Si 41%"}, {"frequency_cm-1": 560, "symmetry": "A2g", "relative_intensity": null, "raman_active": false, "kinetic_energy": "O 61%, Si 39%"}, {"frequency_cm-1": 572, "symmetry": "A2u (∥ c)", "relative_intensity": 8, "raman_active": false, "kinetic_energy": "Si 60%, O 40%"}, {"frequency_cm-1": 584, "symmetry": "Eu (⊥ c)", "relative_intensity": 0, "raman_active": false, "kinetic_energy": "Si 62%, O 35%"}, {"frequency_cm-1": 586, "symmetry": "Eg", "relative_intensity": null, "raman_active": true, "kinetic_energy": "Si 61%, O 35%"}, {"frequency_cm-1": 599, "symmetry": "A2g", "relative_intensity": null, "raman_active": false, "kinetic_energy": "O 59%, Si 41%"}, {"frequency_cm-1": 651, "symmetry": "Eu (⊥ c)", "relative_intensity": 23, "raman_active": false, "kinetic_energy": "Si 72%, O 28%"}, {"frequency_cm-1": 651, "symmetry": "B2u", "relative_intensity": null, "raman_active": false, "kinetic_energy": "Si 76%, O 24%"}, {"frequency_cm-1": 652, "symmetry": "Eg", "relative_intensity": null, "raman_active": true, "kinetic_energy": "Si 72%, O 28%"}, {"frequency_cm-1": 652, "symmetry": "B2g", "relative_intensity": null, "raman_active": true, "kinetic_energy": "Si 75%, O 25%"}, {"frequency_cm-1": 750, "symmetry": "Eg", "relative_intensity": null, "raman_active": true, "kinetic_energy": "Si 89%"}, {"frequency_cm-1": 750, "symmetry": "Eu (⊥ c)", "relative_intensity": 0, "raman_active": false, "kinetic_energy": "Si 89%"}, {"frequency_cm-1": 753, "symmetry": "B1g", "relative_intensity": null, "raman_active": true, "kinetic_energy": "Si 85%", "motion": "stretches Si–O"}, {"frequency_cm-1": 764, "symmetry": "B1u", "relative_intensity": null, "raman_active": false, "kinetic_energy": "Si 82%, O 18%", "motion": "stretches Si–O"}, {"frequency_cm-1": 765, "symmetry": "B2g", "relative_intensity": null, "raman_active": true, "kinetic_energy": "Si 83%, O 17%", "motion": "stretches Si–O"}, {"frequency_cm-1": 776, "symmetry": "A1g", "relative_intensity": null, "raman_active": true, "kinetic_energy": "Si 84%, O 16%"}, {"frequency_cm-1": 777, "symmetry": "B2u", "relative_intensity": null, "raman_active": false, "kinetic_energy": "Si 80%, O 20%", "motion": "stretches Si–O"}, {"frequency_cm-1": 786, "symmetry": "A1u", "relative_intensity": null, "raman_active": false, "kinetic_energy": "Si 84%, O 16%"}, {"frequency_cm-1": 968, "symmetry": "B1g", "relative_intensity": null, "raman_active": true, "kinetic_energy": "O 71%, Si 29%", "motion": "stretches Si–O"}, {"frequency_cm-1": 969, "symmetry": "B1u", "relative_intensity": null, "raman_active": false, "kinetic_energy": "O 70%, Si 30%", "motion": "stretches Si–O"}, {"frequency_cm-1": 991, "symmetry": "B2u", "relative_intensity": null, "raman_active": false, "kinetic_energy": "O 59%, Si 41%", "motion": "stretches Si–O"}, {"frequency_cm-1": 991, "symmetry": "B2g", "relative_intensity": null, "raman_active": true, "kinetic_energy": "O 58%, Si 42%", "motion": "stretches Si–O"}, {"frequency_cm-1": 1004, "symmetry": "Eu (⊥ c)", "relative_intensity": 91, "raman_active": false, "kinetic_energy": "O 64%, Si 36%", "motion": "stretches Si–O"}, {"frequency_cm-1": 1005, "symmetry": "Eg", "relative_intensity": null, "raman_active": true, "kinetic_energy": "O 64%, Si 36%", "motion": "stretches Si–O"}, {"frequency_cm-1": 1015, "symmetry": "Eu (⊥ c)", "relative_intensity": 3, "raman_active": false, "kinetic_energy": "O 61%, Si 39%", "motion": "stretches Si–O"}, {"frequency_cm-1": 1017, "symmetry": "Eg", "relative_intensity": null, "raman_active": true, "kinetic_energy": "O 60%, Si 40%", "motion": "stretches Si–O"}, {"frequency_cm-1": 1029, "symmetry": "A2u (∥ c)", "relative_intensity": 2, "raman_active": false, "kinetic_energy": "O 79%, Si 21%", "motion": "stretches Si–O"}, {"frequency_cm-1": 1030, "symmetry": "A2g", "relative_intensity": null, "raman_active": false, "kinetic_energy": "O 79%, Si 21%", "motion": "stretches Si–O"}, {"frequency_cm-1": 1031, "symmetry": "A1g", "relative_intensity": null, "raman_active": true, "kinetic_energy": "O 79%, Si 21%", "motion": "stretches Si–O"}, {"frequency_cm-1": 1031, "symmetry": "A1u", "relative_intensity": null, "raman_active": false, "kinetic_energy": "O 79%, Si 21%", "motion": "stretches Si–O"}, {"frequency_cm-1": 1057, "symmetry": "Eu (⊥ c)", "relative_intensity": 100, "raman_active": false, "kinetic_energy": "O 80%, Si 20%", "motion": "stretches Si–O"}, {"frequency_cm-1": 1057, "symmetry": "Eg", "relative_intensity": null, "raman_active": true, "kinetic_energy": "O 80%, Si 20%", "motion": "stretches Si–O"}, {"frequency_cm-1": 1060, "symmetry": "B1g", "relative_intensity": null, "raman_active": true, "kinetic_energy": "O 82%, Si 18%", "motion": "stretches Si–O"}, {"frequency_cm-1": 1060, "symmetry": "B1u", "relative_intensity": null, "raman_active": false, "kinetic_energy": "O 82%, Si 18%", "motion": "stretches Si–O"}, {"frequency_cm-1": 1077, "symmetry": "A2u (∥ c)", "relative_intensity": 20, "raman_active": false, "kinetic_energy": "O 64%, Si 36%", "motion": "stretches Si–O"}, {"frequency_cm-1": 1077, "symmetry": "A2g", "relative_intensity": null, "raman_active": false, "kinetic_energy": "O 66%, Si 34%", "motion": "stretches Si–O"}, {"frequency_cm-1": 1088, "symmetry": "A1g", "relative_intensity": null, "raman_active": true, "kinetic_energy": "O 61%, Si 39%", "motion": "stretches Si–O"}, {"frequency_cm-1": 1098, "symmetry": "A1u", "relative_intensity": null, "raman_active": false, "kinetic_energy": "O 61%, Si 39%", "motion": "stretches Si–O"}, {"frequency_cm-1": 1112, "symmetry": "Eu (⊥ c)", "relative_intensity": 0, "raman_active": false, "kinetic_energy": "O 80%, Si 20%", "motion": "stretches Si–O"}, {"frequency_cm-1": 1114, "symmetry": "Eg", "relative_intensity": null, "raman_active": true, "kinetic_energy": "O 80%, Si 19%", "motion": "stretches Si–O"}, {"frequency_cm-1": 1115, "symmetry": "B2u", "relative_intensity": null, "raman_active": false, "kinetic_energy": "O 85%", "motion": "stretches Si–O"}, {"frequency_cm-1": 1115, "symmetry": "B2g", "relative_intensity": null, "raman_active": true, "kinetic_energy": "O 85%", "motion": "stretches Si–O"}, {"frequency_cm-1": 1152, "symmetry": "B1u", "relative_intensity": null, "raman_active": false, "kinetic_energy": "O 86%", "motion": "stretches Si–O"}, {"frequency_cm-1": 1154, "symmetry": "B1g", "relative_intensity": null, "raman_active": true, "kinetic_energy": "O 86%", "motion": "stretches Si–O"}, {"frequency_cm-1": 1172, "symmetry": "Eu (⊥ c)", "relative_intensity": 7, "raman_active": false, "kinetic_energy": "O 83%, Si 16%", "motion": "stretches Si–O"}, {"frequency_cm-1": 1177, "symmetry": "Eg", "relative_intensity": null, "raman_active": true, "kinetic_energy": "O 83%, Si 17%", "motion": "stretches Si–O"}, {"frequency_cm-1": 1200, "symmetry": "A2u (∥ c)", "relative_intensity": 77, "raman_active": false, "kinetic_energy": "O 80%, Si 20%", "motion": "stretches Si–O"}, {"frequency_cm-1": 1283, "symmetry": "A2g", "relative_intensity": null, "raman_active": false, "kinetic_energy": "O 73%, Si 27%", "motion": "stretches Si–O"}]}, "ground_state": {"method": "r²SCAN+U", "program": "dft", "energy_above_hull_meV_per_atom": 0, "magnetic_order": "ferromagnetic", "kind_of_order_is_decided_in_this_method": false}, "notes_on_the_results": {"notes": ["The second strongest line, at 1004 cm⁻¹, is 91% as strong as the strongest, so a small error could make them change places.", "The Born charges, as means over directions and each element's atoms, are 2.66 for Ba, 2.07 for Fe, 3.34 for Si and −1.81 for O. A line's dipole needn't follow from the mean Born charges, since their principal values run from 0.65 to 2.78 for Fe and from −3.25 to −1.04 for O.", "The remaining notes are on the crystal's structure and ground state.", "The magnetic order is undecided, since the lowest states are too close to rank with confidence.", "The gap depends on the order: in r²SCAN+U and on the same k-points, another state, with opposed spins and no net moment, has a gap that is 0.17 eV wider."]}, "run_times": {"this_property": ["r²SCAN+U finite-difference Γ-point phonons with their ground state (64 atoms, 18 k-points, spin-polarised): 22 min on 16 vCPUs (AMD EPYC).", "r²SCAN+U single point with Berry-phase polarisation, 28 runs (64 atoms, 18 k-points, spin-polarised): 4.1 to 9.4 min each on 16 vCPUs (AMD EPYC), summing to 3.2 h.", "HSE06 single point (64 atoms, 4 k-points, spin-polarised): 11 min on 16 vCPUs (AMD EPYC).", "HSE06 DFPT permittivity and Born charges with their ground state (64 atoms, 4 k-points, spin-polarised): 27 min on 32 vCPUs (AMD EPYC).", "Together these used 75 vCPU-hours."]}}